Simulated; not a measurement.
{"formula": "MnZn4Po5", "space_group": "I-4", "property": "magnetic ground state among collinear orders", "method": {"name": "r²SCAN+rVV10", "program": "dft", "known_error": "On insulators without a U in our tests, it told rightly whether a magnet has a net moment or is an antiferromagnet in 124 of 135, missed measured ordered moments by 0.4 μB on average, and gave an order to 9 of 22 that really have none."}, "notes": ["The moments are spins alone, and a site's is that within a sphere whose radius is about 0.4 of its atom's shortest bond.", "The values with spin–orbit coupling rest on a further run, with no atom moved and the spins started along c. All the others leave it out.", "Nearly all the compounds of Po from which the hull is built are copies of like elements' compounds, so a missing competing phase is likelier than usual.", "Without spin–orbit coupling, the gap in r²SCAN+rVV10 of a compound of Pb, Bi or Po can be far wider than the real one, as it is in PbTe and Bi₂Te₃.", "With spin–orbit coupling a gap in r²SCAN+rVV10 is usually too narrow, so it needn't be nearer the real one than the gap without."], "caution": "Some of these results are doubtful; see the notes after them.", "structure": {"cell": {"a": 10.001, "c": 6.332}, "sites": [["Mn", "2a", 0, 0, 0], ["Zn", "8g", 0.1001, 0.3022, 0.5007], ["Po", "2c", 0, 0.5, 0.25], ["Po", "8g", 0.1023, 0.7967, 0.7428]], "relaxed_in": "r²SCAN+rVV10", "starting_structure": "a guess, made by putting other elements into another crystal's structure, with its cell estimated from like compounds, by learned potentials and a fit to DFT's volumes"}, "values": {"magnetic_order": "antiferromagnetic", "kind_of_order_is_decided_in_this_method": true, "net_moment_μB_per_formula_unit": 0.0, "site_moments_μB": {"Mn": [4.42, -4.42]}, "with_spin_orbit": {"sizes_of_spin_moments_μB": {"Mn": 4.41}}, "without_it_on_the_same_k_points": {"sizes_of_spin_moments_μB": {"Mn": 4.41}}, "list_of_orders": [{"order": "the ground state's order (spins opposed in none of the Mn–Mn pairs at 6.33 Å and all at 7.75 Å)", "energy_meV_per_magnetic_atom": -7.5}, {"order": "spins opposed in none of the Mn–Mn pairs at 6.33 Å and half at 7.75 Å", "energy_meV_per_magnetic_atom": -6.9}, {"order": "spins opposed in all of the Mn–Mn pairs at 6.33 Å and half at 7.75 Å", "energy_meV_per_magnetic_atom": -4.6}, {"order": "parallel spins", "energy_meV_per_magnetic_atom": 0}]}, "ground_state": {"method": "r²SCAN+rVV10", "program": "dft", "energy_above_hull_meV_per_atom": 14}, "notes_on_the_results": {"notes": ["By their coarse meshes of k-points, the list's energies can be several meV off.", "Spins are parallel out to 6.33 Å, and opposed in all of the Mn–Mn pairs at 7.75 Å and in none at 10.00 Å. The spins form alternating (100) layers, 5.0 Å apart. With its spins parallel, the net moment is 5.00 μB per formula unit, which counts the spin outside the spheres too.", "This is the lowest state found from four collinear starts. The list's distances and energies, per Mn, are from rougher runs with fewer k-points, on the structure relaxed from parallel spins. With the full k-points, and relaxed only where that promised a gain, this state lies 6.5 meV per Mn below parallel spins. Relaxing this order promised next to no gain, so its structure is the one to which the parallel start relaxed."]}}